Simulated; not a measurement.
{"material": "amorphous SiO₂/largely crystalline HfO₂ with an oxide layer of 75% In and 25% Mg", "family": "dipole layers between amorphous silica and largely crystalline hafnia", "design": {"dopant": "Mg", "codopant": "In", "share": 75}, "added_cations_1e14_per_cm2": {"In": 5.44, "Mg": 1.81}, "method": "Learned potentials made this structure. NEP89 quenched the two films, and PET-MAD relaxed them, and then, with every mass set to 25 u, melted the middle of the stack at 5000 K, held it at 3200 K for 4.5 ps, cooled it to 1400 K in 9 ps and then to 100 K, and relaxed it. r²SCAN at 500 eV (PAW, Γ point, dipole correction) then relaxed it for up to 12 steps, towards 0.12 eV/Å. Atoms tagged 0 stayed where the potentials put them, and those tagged 2 moved as one body. The undoped stacks' and crystalline oxides' values were calculated beforehand in the DFT code, with the same PAW files. A threshold shift is the vacuum step of a blank, which is the same stack with a layer of HfO₂, less this stack's.", "check_against_measurements": "This method missed its check: for six elements, differences between mean shifts were 0.32 V off, where 0.25 was allowed and predicting no change gives 0.44. That supports a large change's direction, and not its size. The other quantities are unchecked. No measured shift was compared for In.", "limits": "There is no silicon channel, gate metal or fixed charge, and the layer was put at the interface by hand. The potentials have no explicit long-range electrostatics. PET-MAD's energies favour large dipoles more than r²SCAN's do, so it probably exaggerates differences between layers. The slab's free faces can set its gap. The melt's height is fixed by an assumed volume for each oxide, which the added thickness mostly repeats.", "note": "This is one small glass. Its step scatters from glass to glass by 0.6 to 1.2 V, depending on the layer, so only the mean of many is a prediction. A state's shares are as the DFT code divides it among the atoms, and another division would give other shares.", "zero_of_the_shifts": "The blank only adds HfO₂ to HfO₂, which should shift nothing, yet its vacuum step lies 0.26 ± 0.05 V from that of the stack with no layer, for an unknown cause. So the zero of these shifts is unsure by about that much, and those from the blank were mostly more negative than the measured ones.", "threshold_shift_of_all_cells_V": {"mean": -0.276, "standard_error": 0.065, "cells": 128, "mean_from_the_stack_with_no_layer": -0.012}, "r2SCAN": {"vacuum_step_hafnia_less_silica_eV": -0.801, "slab_gap_eV": 3.081, "highest_filled_state_shares": {"O": 0.96, "Si": 0.0, "Hf": 0.04, "Mg": 0.0, "In": 0.0}, "lowest_empty_state_shares": {"O": 0.55, "Si": 0.05, "Hf": 0.03, "Mg": 0.03, "In": 0.34}, "threshold_shift_V": -0.494, "largest_force_left_eV_per_angstrom": 0.081, "dopants": {"In": {"effective_coordination_number": 4.91, "oxygen_bond_angstrom": 2.145, "share_of_its_oxygens_on_Si": 0.48, "share_of_its_oxygens_on_Hf": 0.56}, "Mg": {"effective_coordination_number": 3.79, "oxygen_bond_angstrom": 1.967, "share_of_its_oxygens_on_Si": 0.75, "share_of_its_oxygens_on_Hf": 0.25}}, "Si_O_Si_bridges": 40, "oxygens_on_one_Si": 16, "O_O_bonds": 0}, "structure_from_the_learned_potentials": {"cell_angstrom": [10.5, 10.5, 28.0], "elements": "O O Si O O O O Si O O O Si O O O Si O Si Si O O O O O O O Si O Si Si O O O Si O O Si O Si O Si O O O O Si O O Si O Si O O O O Si O O Si O O Si Si O O Si Si O Si Si O O O O Hf O O O O O O O O O Hf Hf O Hf Hf O O Hf O Hf O O O Hf O Hf Hf O O O O O O Hf Hf O O O Hf Hf O O Hf O Hf O O Hf O O O Hf O O O O Hf Hf O Hf O O O Hf O O O O Hf Hf O Mg O O O O O O In O In In O O Mg In In O In", "tags": "1000100110000110010010110010011010101111100110011111001110000100111100112212111222122212111221121121212122212211121212112222122111122211211121211111111111111111111", "positions_angstrom": [[6.362, 9.378, 9.68], [10.329, 9.98, 5.339], [3.38, 1.358, 6.042], [6.757, 5.049, 8.236], [0.884, 9.32, 9.72], [6.169, 8.656, 5.539], [4.841, 9.188, 7.721], [2.67, 1.385, 11.678], [5.146, 7.47, 11.842], [3.032, 5.545, 5.114], [8.821, 7.913, 5.415], [7.364, 7.682, 6.082], [7.902, 3.769, 6.267], [7.49, 7.312, 10.323], [2.789, 2.109, 10.213], [0.332, 0.782, 6.158], [10.494, 8.426, 7.447], [3.999, 2.139, 9.086], [10.331, 9.633, 8.537], [9.469, 2.91, 8.263], [9.537, 5.472, 10.001], [4.723, 3.605, 8.863], [5.968, 5.246, 10.769], [7.765, 3.22, 12.599], [10.488, 4.592, 6.559], [1.016, 7.548, 5.148], [9.984, 3.97, 9.506], [3.54, 8.05, 5.776], [9.413, 3.357, 6.703], [6.461, 6.662, 11.425], [9.711, 3.05, 10.81], [0.295, 0.471, 7.761], [8.244, 0.936, 11.284], [10.304, 8.426, 5.817], [3.611, 9.178, 9.893], [1.853, 0.997, 5.722], [2.192, 9.069, 10.631], [8.212, 6.814, 17.343], [7.253, 2.786, 14.042], [7.448, 6.601, 12.774], [0.787, 1.347, 13.998], [9.912, 2.078, 5.835], [6.963, 6.157, 5.779], [7.142, 3.07, 10.034], [1.007, 4.391, 9.021], [3.625, 4.202, 5.88], [1.872, 6.428, 7.279], [2.168, 10.326, 11.672], [7.561, 8.446, 9.179], [4.985, 0.925, 9.52], [6.142, 4.233, 9.51], [9.972, 0.45, 13.788], [3.558, 1.579, 7.649], [3.666, 2.724, 5.191], [9.652, 8.068, 12.232], [4.913, 9.837, 9.198], [4.03, 1.578, 12.465], [4.324, 0.111, 5.575], [2.386, 6.914, 5.796], [5.187, 4.408, 6.248], [7.48, 7.823, 7.682], [8.414, 7.915, 16.235], [4.714, 9.126, 6.12], [2.556, 3.998, 7.104], [2.04, 7.606, 11.345], [8.454, 7.76, 13.307], [8.187, 2.489, 11.166], [1.414, 2.055, 12.584], [6.7, 4.818, 6.625], [1.29, 4.928, 7.515], [6.99, 8.479, 15.691], [8.888, 9.414, 9.246], [6.594, 5.522, 22.822], [1.344, 8.276, 21.061], [6.578, 2.78, 16.791], [1.336, 5.549, 20.87], [5.129, 4.29, 17.238], [1.924, 7.894, 14.199], [3.023, 1.335, 18.836], [4.848, 8.278, 21.049], [4.847, 0.303, 20.864], [6.595, 0.272, 22.817], [9.103, 7.299, 14.816], [3.092, 5.524, 22.816], [10.097, 9.396, 21.359], [8.343, 1.559, 22.454], [3.164, 4.193, 19.19], [8.343, 6.808, 22.451], [1.04, 0.892, 18.764], [7.224, 0.826, 16.819], [6.238, 3.795, 14.841], [4.844, 1.561, 22.448], [4.843, 3.027, 21.059], [4.668, 0.006, 18.728], [8.41, 2.562, 15.209], [10.094, 7.961, 22.886], [2.74, 4.712, 16.569], [9.986, 3.076, 16.657], [6.592, 7.964, 22.873], [4.728, 5.652, 18.765], [4.844, 6.813, 22.443], [9.73, 1.476, 17.958], [6.592, 2.713, 22.883], [5.284, 7.228, 17.794], [1.34, 3.024, 21.058], [10.091, 5.519, 22.822], [8.35, 8.273, 21.061], [1.356, 8.216, 18.582], [10.089, 4.143, 21.351], [10.091, 2.711, 22.879], [6.621, 4.919, 19.278], [0.071, 5.019, 16.602], [8.544, 5.426, 18.728], [3.091, 4.144, 21.351], [1.427, 10.115, 17.327], [3.098, 7.963, 22.872], [2.328, 9.323, 15.669], [10.098, 0.271, 22.83], [4.202, 4.591, 15.174], [2.719, 6.646, 18.732], [3.092, 2.712, 22.878], [3.097, 9.396, 21.347], [8.35, 0.297, 20.873], [4.845, 5.548, 20.866], [10.286, 9.606, 19.255], [1.342, 1.56, 22.45], [3.099, 0.272, 22.815], [4.145, 2.39, 15.683], [4.175, 9.254, 14.458], [6.522, 9.712, 19.161], [3.46, 2.872, 17.605], [6.594, 4.145, 21.353], [8.341, 3.02, 21.059], [1.341, 6.81, 22.45], [0.549, 2.708, 14.855], [8.156, 3.799, 17.456], [8.342, 5.548, 20.869], [1.346, 5.15, 18.379], [3.135, 4.698, 13.575], [10.126, 4.21, 19.204], [1.34, 0.301, 20.869], [3.031, 9.322, 19.312], [6.601, 9.396, 21.348], [5.158, 8.098, 16.077], [2.014, 0.5, 14.625], [9.162, 10.073, 12.129], [5.304, 1.887, 18.136], [4.588, 6.58, 14.929], [7.876, 9.26, 13.447], [6.547, 1.29, 14.107], [0.361, 5.478, 13.219], [1.424, 7.712, 16.612], [4.465, 0.845, 14.281], [4.081, 9.662, 16.885], [0.172, 6.467, 11.41], [0.682, 6.408, 15.077], [1.334, 2.777, 17.664], [9.147, 9.309, 16.607], [1.408, 3.898, 13.385], [3.576, 7.359, 13.091], [8.151, 0.119, 15.065], [0.016, 6.705, 18.776], [8.368, 10.408, 18.445]]}, "structure_after_r2SCAN": {"cell_angstrom": [10.5, 10.5, 28.0], "elements": "O O Si O O O O Si O O O Si O O O Si O Si Si O O O O O O O Si O Si Si O O O Si O O Si O Si O Si O O O O Si O O Si O Si O O O O Si O O Si O O Si Si O O Si Si O Si Si O O O O Hf O O O O O O O O O Hf Hf O Hf Hf O O Hf O Hf O O O Hf O Hf Hf O O O O O O Hf Hf O O O Hf Hf O O Hf O Hf O O Hf O O O Hf O O O O Hf Hf O Hf O O O Hf O O O O Hf Hf O Mg O O O O O O In O In In O O Mg In In O In", "tags": "1000100110000110010010110010011010101111100110011111001110000100111100112212111222122212111221121121212122212211121212112222122111122211211121211111111111111111111", "positions_angstrom": [[6.375, 9.39, 9.678], [10.329, 9.98, 5.339], [3.38, 1.358, 6.042], [6.757, 5.049, 8.236], [0.895, 9.345, 9.706], [6.169, 8.656, 5.539], [4.841, 9.188, 7.721], [2.655, 1.358, 11.603], [5.091, 7.378, 11.773], [3.032, 5.545, 5.114], [8.821, 7.913, 5.415], [7.364, 7.682, 6.082], [7.902, 3.769, 6.267], [7.442, 7.266, 10.275], [2.752, 2.09, 10.143], [0.332, 0.782, 6.158], [10.494, 8.426, 7.447], [4.004, 2.136, 9.077], [10.331, 9.633, 8.537], [9.469, 2.91, 8.263], [9.467, 5.488, 9.845], [4.723, 3.605, 8.863], [5.979, 5.161, 10.774], [7.71, 3.201, 12.461], [10.488, 4.592, 6.559], [1.016, 7.548, 5.148], [9.973, 3.984, 9.467], [3.54, 8.05, 5.776], [9.413, 3.357, 6.703], [6.43, 6.608, 11.38], [9.718, 3.103, 10.793], [0.295, 0.471, 7.761], [8.298, 0.926, 11.131], [10.304, 8.426, 5.817], [3.626, 9.138, 9.871], [1.853, 0.997, 5.722], [2.203, 9.03, 10.596], [8.168, 6.803, 17.17], [7.205, 2.737, 13.89], [7.429, 6.559, 12.708], [0.74, 1.326, 13.848], [9.912, 2.078, 5.835], [6.963, 6.157, 5.779], [7.166, 3.025, 9.914], [1.014, 4.4, 9.025], [3.625, 4.202, 5.88], [1.872, 6.428, 7.279], [2.204, 10.284, 11.637], [7.553, 8.432, 9.177], [4.978, 0.916, 9.522], [6.152, 4.203, 9.484], [9.919, 0.442, 13.633], [3.558, 1.579, 7.649], [3.666, 2.724, 5.191], [9.629, 8.036, 12.101], [4.922, 9.827, 9.202], [4.0, 1.63, 12.39], [4.324, 0.111, 5.575], [2.386, 6.914, 5.796], [5.187, 4.408, 6.248], [7.48, 7.823, 7.682], [8.396, 7.913, 16.081], [4.714, 9.126, 6.12], [2.556, 3.998, 7.104], [2.007, 7.53, 11.206], [8.435, 7.74, 13.18], [8.2, 2.475, 11.062], [1.37, 2.03, 12.442], [6.7, 4.818, 6.625], [1.29, 4.928, 7.515], [6.978, 8.487, 15.529], [8.902, 9.372, 9.261], [6.568, 5.48, 22.606], [1.318, 8.234, 20.845], [6.57, 2.776, 16.635], [1.31, 5.506, 20.654], [5.069, 4.267, 16.997], [1.913, 7.782, 14.029], [3.006, 1.301, 18.644], [4.822, 8.236, 20.834], [4.82, 0.261, 20.649], [6.568, 0.23, 22.601], [9.096, 7.298, 14.675], [3.066, 5.481, 22.6], [10.071, 9.354, 21.143], [8.316, 1.517, 22.238], [3.149, 4.163, 18.969], [8.317, 6.766, 22.236], [1.03, 0.837, 18.556], [7.205, 0.818, 16.647], [6.171, 3.731, 14.674], [4.818, 1.519, 22.232], [4.817, 2.984, 20.843], [4.636, -0.03, 18.513], [8.366, 2.541, 15.047], [10.068, 7.919, 22.67], [2.674, 4.678, 16.33], [9.964, 3.043, 16.502], [6.566, 7.921, 22.658], [4.711, 5.624, 18.549], [4.818, 6.771, 22.227], [9.707, 1.436, 17.777], [6.566, 2.671, 22.667], [5.243, 7.209, 17.588], [1.314, 2.982, 20.843], [10.065, 5.477, 22.606], [8.324, 8.231, 20.845], [1.327, 8.176, 18.382], [10.063, 4.101, 21.136], [10.064, 2.669, 22.663], [6.588, 4.862, 19.048], [0.017, 4.987, 16.445], [8.534, 5.401, 18.528], [3.064, 4.102, 21.136], [1.422, 10.067, 17.123], [3.071, 7.92, 22.657], [2.304, 9.257, 15.452], [10.071, 0.228, 22.615], [4.146, 4.525, 14.984], [2.686, 6.61, 18.522], [3.065, 2.67, 22.663], [3.071, 9.353, 21.132], [8.323, 0.255, 20.658], [4.819, 5.506, 20.65], [10.264, 9.565, 19.048], [1.316, 1.517, 22.235], [3.072, 0.229, 22.6], [3.987, 2.37, 15.439], [4.128, 9.194, 14.28], [6.49, 9.673, 18.951], [3.408, 2.824, 17.394], [6.568, 4.102, 21.137], [8.314, 2.978, 20.843], [1.315, 6.768, 22.234], [0.52, 2.696, 14.691], [8.146, 3.781, 17.276], [8.315, 5.505, 20.654], [1.322, 5.116, 18.208], [3.068, 4.844, 13.334], [10.098, 4.162, 18.996], [1.313, 0.259, 20.654], [3.0, 9.294, 19.1], [6.574, 9.354, 21.132], [5.143, 8.065, 15.859], [1.941, 0.442, 14.457], [9.159, 10.03, 11.973], [5.255, 1.86, 17.899], [4.629, 6.485, 14.787], [7.85, 9.239, 13.275], [6.516, 1.24, 13.937], [0.278, 5.434, 13.058], [1.368, 7.675, 16.424], [4.453, 0.762, 14.148], [4.068, 9.631, 16.685], [0.117, 6.446, 11.268], [0.645, 6.344, 14.931], [1.307, 2.734, 17.479], [9.132, 9.3, 16.448], [1.365, 3.889, 13.195], [3.466, 7.008, 12.914], [8.122, 0.09, 14.904], [-0.018, 6.668, 18.59], [8.338, 10.386, 18.267]]}, "run_times": ["melt and quench of 2 cells with the learned potential PET-MAD, 64 runs (163 atoms): 2,043 to 5,865 s each on 4 vCPUs (AMD EPYC, Intel Xeon).", "r²SCAN relaxation, 128 runs (163 atoms): 87 to 713 s each on 16 vCPUs (AMD EPYC, Intel Xeon).", "HSE06 single point, 4 runs (163 atoms): 634 to 851 s each on 16 vCPUs (AMD EPYC, Intel Xeon)."]}